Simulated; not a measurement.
{"formula": "Ba4PN", "space_group": "P2/m", "property": "Bader charges", "method": {"name": "r²SCAN+rVV10, with Bader's analysis of the density", "program": "our DFT code", "known_error": "In our tests on over 100 crystals, our DFT code's and VASP's mean charges of an element differed by 0.01 e in the median, and by about 0.3 e at most, in perchlorates, where our DFT code's match a calculation with all the electrons."}, "notes": ["A Bader charge is not an oxidation state: in a salt it's usually smaller, and in an alloy it also counts how the atoms share the space.", "Our own script averages the atoms' charges, and gives any maximum of the density on a bond between two like atoms of a non-metal or metalloid to those atoms.", "Electrons between the atoms, as in an electride, count as an atom's unless the density has a maximum there."], "values": {"mean_charges_e": {"Ba": 1.0, "P": -1.85, "N": -1.86}, "mean_basin_volumes_Å3": {"Ba": 44.5, "P": 41.5, "N": 22.4}, "electrons_outside_the_atoms_per_formula_unit": 0.28}, "structure": {"cell": {"a": 7.54, "b": 4.284, "c": 8.068, "beta": 104.74}, "sites": [["Ba", "2m", 0.3044, 0, 0.8045], ["Ba", "2n", 0.2595, 0.5, 0.2101], ["P", "1a", 0, 0, 0], ["N", "1e", 0.5, 0.5, 0]], "relaxed_in": "r²SCAN+rVV10", "starting_structure": "a calculated one from the Alexandria database"}, "ground_state": {"method": "r²SCAN+rVV10", "program": "our DFT code", "energy_above_hull_meV_per_atom": 81, "magnetic_order": "none"}, "notes_on_the_results": {"notes": ["The density has maxima away from the nuclei, whose 0.28 electrons per formula unit belong to no atom.", "The basins leave out 4% of the cell, where the density is under 0.001 electrons per bohr³ or belongs to no atom."]}, "run_times": {"this_property": ["Our DFT code, r²SCAN+rVV10 single point with Bader charges (6 atoms, 336 k-points): 10 s on 16 vCPUs (AMD EPYC)."]}}